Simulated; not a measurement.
{"series": "A molecule breaks one of a surface atom's bonds (the etchant: F₂; the proton's relay: none; the surface: Si(100)-(2×1), with one H on each dimer atom; the site: 1; the atom's end groups: H; the atom's bonds to the solid: 3; the reacting element: Ge; the kind of bond: one to the solid)", "what_changes": "the bond", "about": "These values are gathered from the members' own records, and the series may have further members that aren't given here. A pair of members is compared in the methods that have both. The methods disagree on it if two put it in opposite orders, each by more than any stated margin, and it's otherwise too close to tell if one is within that margin. Signs are counted likewise. A percentage is null where the mean size is within the margin. Agreement between methods doesn't show that they're right.", "quantities": [{"quantity": "the reaction energy, in eV", "methods_and_checks": ["Plane-wave PAW DFT on slabs in the DFT code, with no zero-point terms. A learned potential proposed the structures, r²SCAN+rVV10 converged them, and any other method is a single point on those. Where 17 saddles from the same search were set against experiments, mostly for small molecules on silicon and metals, r²SCAN+rVV10's energy from the gas was off by 0.38 eV on average (70% of their mean size), and too low in 16. Against seven measured activation energies of eliminations from silanes, halodisilanes and germanes in the gas, r²SCAN+rVV10 with zero-point terms was off by 0.18 eV on average (8%), and missed our mark on the changes between like reactions (0.28 eV off, or about 100% of their mean size). On those molecules ωB97M-V (7%) and CCSD(T) (5%) met our marks. The highest step of one atom's removal didn't predict the measured activation energies of eight whole etches of Si and SiO₂, and missed our mark. Three of those, all by halogens or their atoms, had a stage for which no path to a stable product was found, and the other five were off by 0.8 eV on average (about 80%). RPBE has no dispersion term, so can put a state that dispersion binds, as it does a large adsorbed molecule, far too high. The methods' agreement is therefore also counted without it."], "members": [{"member": "to *Si (a back bond)", "note": "Its own record lists a doubt. A search for the etchant's first reaction there has a record of its own. It's to the lowest product found. The first search's product gives -6.07 eV in r²SCAN+rVV10. ", "r²SCAN+rVV10": -6.29, "HSE06-D3(BJ)": -6.03, "rev-vdW-DF2": -6.0, "RPBE": -5.41, "ωB97M-V": -6.37}, {"member": "to *SiH (a dimer bond)", "note": "Its own record lists a doubt. A search for the etchant's first reaction there has a record of its own. It's to the lowest product found. The first search's product gives -7.01 eV in r²SCAN+rVV10.", "r²SCAN+rVV10": -7.17, "HSE06-D3(BJ)": -6.99, "rev-vdW-DF2": -6.84, "RPBE": -6.25, "ωB97M-V": -7.27}], "agreement": {"margin": 0.03, "all methods but RPBE": {"on_each_member's_sign": {"agree": 2, "disagree": 0}, "on_each_pair's_order": {"agree": 1, "disagree": 0}}, "all methods": {"on_each_member's_sign": {"agree": 2, "disagree": 0}, "on_each_pair's_order": {"agree": 1, "disagree": 0}}, "HSE06-D3(BJ) against r²SCAN+rVV10": {"on_each_member's_sign": {"agree": 2, "disagree": 0}, "on_each_pair's_order": {"agree": 1, "disagree": 0}, "mean_difference": 0.22, "mean_absolute_difference_as_percent_of_the_mean_size": 3.3, "mean_absolute_difference_in_changes_between_members_as_percent_of_their_mean_size": 9.1}, "rev-vdW-DF2 against r²SCAN+rVV10": {"on_each_member's_sign": {"agree": 2, "disagree": 0}, "on_each_pair's_order": {"agree": 1, "disagree": 0}, "mean_difference": 0.31, "mean_absolute_difference_as_percent_of_the_mean_size": 4.6, "mean_absolute_difference_in_changes_between_members_as_percent_of_their_mean_size": 4.5}, "ωB97M-V against r²SCAN+rVV10": {"on_each_member's_sign": {"agree": 2, "disagree": 0}, "on_each_pair's_order": {"agree": 1, "disagree": 0}, "mean_difference": -0.09, "mean_absolute_difference_as_percent_of_the_mean_size": 1.3, "mean_absolute_difference_in_changes_between_members_as_percent_of_their_mean_size": 2.3}, "RPBE against r²SCAN+rVV10": {"on_each_member's_sign": {"agree": 2, "disagree": 0}, "on_each_pair's_order": {"agree": 1, "disagree": 0}, "mean_difference": 0.9, "mean_absolute_difference_as_percent_of_the_mean_size": 13.4, "mean_absolute_difference_in_changes_between_members_as_percent_of_their_mean_size": 4.5}}}]}